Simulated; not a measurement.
{"formula": "Y2CoGeO6", "space_group": "P2_1/c", "property": "electric field gradients and quadrupole couplings", "method": {"name": "r²SCAN+U (U = 2.3 eV on Co)", "program": "dft", "known_error": "In our tests on 74 crystals, none a known magnet or with a U, 83 quadrupole couplings lay typically 10% from the measured ones, but small ones can be far off, and in four salts with nearly degenerate d orbitals Fe's Mössbauer splittings were mostly 1.6 to 3 times too large."}, "notes": ["The gradients are for atoms at rest. Vzz is the tensor's principal value of largest size. A coupling is the size of eQVzz/h, for the isotope's tabulated quadrupole moment Q (Stone, IAEA, INDC(NDS)-0833, 2021). A site's number counts its element's sites in the structure's order.", "The gradients are those of the magnetic state, whose order, uneven filling of the orbitals or slight distortion can give a site a gradient or an asymmetry that the structure's symmetry forbids. Where it makes a site's atoms differ, the largest is given. An NQR line leaves out the hyperfine field of that order, which would split it.", "The remaining notes are on the crystal's structure and ground state.", "In our tests on oxides, the gap in r²SCAN with a U missed measured ones by 0.5 eV on average, and was about as often too wide as too narrow.", "r²SCAN+U can choose the wrong magnetic order, or give one to a crystal that really has none."], "caution": "The crystal's structure or ground state is in some doubt; see the notes after the results.", "structure": {"cell": {"a": 5.263, "b": 5.591, "c": 9.149, "beta": 124.62}, "sites": [["Y", "4e", 0.2293, 0.0707, 0.7493], ["Co", "2a", 0, 0, 0], ["Ge", "2d", 0.5, 0, 0.5], ["O", "4e", 0.1544, 0.1821, 0.4481], ["O", "4e", 0.2627, 0.7108, 0.4397], ["O", "4e", 0.3731, 0.0396, 0.2621]], "relaxed_in": "r²SCAN+U (U = 2.3 eV on Co)", "starting_structure": "a calculated one from the Alexandria database"}, "values": {"sites": {"Y": {"Vzz_1e21_V_per_m2": -7.73, "asymmetry": 0.37}, "Co": {"Vzz_1e21_V_per_m2": 10.8, "asymmetry": 0.27, "Vzz_axis": "at 60° to its shortest bond (to O)", "isotope": "59Co", "quadrupole_coupling_size_MHz": 109, "highest_NQR_line_MHz": 23.3}, "Ge": {"Vzz_1e21_V_per_m2": 2.06, "asymmetry": 0.48, "isotope": "73Ge", "quadrupole_coupling_size_MHz": 9.78, "highest_NQR_line_MHz": 1.6}, "O1": {"Vzz_1e21_V_per_m2": 6.77, "asymmetry": 0.23, "isotope": "17O", "quadrupole_coupling_size_MHz": 4.19, "highest_NQR_line_MHz": 1.24}, "O2": {"Vzz_1e21_V_per_m2": 7.01, "asymmetry": 0.29, "isotope": "17O", "quadrupole_coupling_size_MHz": 4.34, "highest_NQR_line_MHz": 1.28}, "O3": {"Vzz_1e21_V_per_m2": 6.8, "asymmetry": 0.19, "isotope": "17O", "quadrupole_coupling_size_MHz": 4.21, "highest_NQR_line_MHz": 1.25}}}, "ground_state": {"method": "r²SCAN+U", "program": "dft", "energy_above_hull_meV_per_atom": 0, "magnetic_order": "antiferromagnetic"}, "notes_on_the_results": {"notes": ["By Löwdin's projections, Co's d orbitals hold 7.23 electrons, and dxy + dx²−y² − (dxz + dyz)/2 − dz² is +0.40, with z along the axis of Vzz. These counts move charge from anions to cations, so they compare only between sites with like neighbours, and to about 0.03 electron. A positive imbalance makes Vzz more positive, but uneven p orbitals, which aren't counted, often outweigh it.", "The remaining notes are on the crystal's structure and ground state.", "The electrons with a U may settle in several states, and this is the lowest that a search found in this cell."]}, "run_times": {"this_property": ["r²SCAN+U single point with electric field gradients (40 atoms, 96 k-points, spin-polarised): 83 s on 16 vCPUs (AMD EPYC).", "r²SCAN+U single point (40 atoms, 96 k-points, spin-polarised): 1.7 min on 16 vCPUs (AMD EPYC).", "Together these used 49 vCPU-minutes."]}}